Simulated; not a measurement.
{"formula": "Ba2Ag3SnBi4", "space_group": "P-4m2", "property": "electric field gradients and quadrupole couplings", "method": {"name": "r²SCAN+rVV10", "program": "dft", "known_error": "In our tests on 74 crystals, 83 quadrupole couplings of various elements lay typically 10% from the measured ones, and within 25% four times in five, though small ones can be far off."}, "notes": ["The gradients are for atoms at rest. Vzz is the tensor's principal value of largest size. A coupling is the size of eQVzz/h, for the isotope's tabulated quadrupole moment Q (Stone, IAEA, INDC(NDS)-0833, 2021, and for Bi arXiv:2503.19488). A site's number counts its element's sites in the structure's order. The gradients are calculated with harder PAW data than usual, which can change the gradients at elements other than Bi by about a tenth.", "Spin–orbit coupling is left out, which can move the gradients at and beside Sn and Bi. In our tests it moved some heavy elements' by next to nothing, and Bi's in Bi₂Se₃ by over half."], "caution": "Some of these results are doubtful; see the notes after them.", "structure": {"cell": {"a": 5.206, "c": 11.247}, "sites": [["Ba", "2g", 0, 0.5, 0.2553], ["Ag", "1a", 0, 0, 0], ["Ag", "2g", 0, 0.5, 0.6179], ["Sn", "1b", 0.5, 0.5, 0], ["Bi", "1c", 0.5, 0.5, 0.5], ["Bi", "1d", 0, 0, 0.5], ["Bi", "2g", 0, 0.5, 0.8683]], "relaxed_in": "r²SCAN+rVV10", "starting_structure": "a calculated one from the Alexandria database"}, "values": {"sites": {"Ba": {"Vzz_1e21_V_per_m2": 0.47, "asymmetry": 0.68, "isotope": "137Ba", "quadrupole_coupling_size_MHz": 2.68, "highest_NQR_line_MHz": 1.44}, "Ag1": {"Vzz_1e21_V_per_m2": 0.77, "asymmetry": 0.0}, "Ag2": {"Vzz_1e21_V_per_m2": -1.22, "asymmetry": 0.39}, "Sn": {"Vzz_1e21_V_per_m2": -19.0, "asymmetry": 0.0}, "Bi1": {"Vzz_1e21_V_per_m2": -65.9, "asymmetry": 0.0, "Vzz_axis": "along c", "isotope": "209Bi", "quadrupole_coupling_size_MHz": 672, "highest_NQR_line_MHz": 112}, "Bi2": {"Vzz_1e21_V_per_m2": -68.0, "asymmetry": 0.0, "Vzz_axis": "along c", "isotope": "209Bi", "quadrupole_coupling_size_MHz": 694, "highest_NQR_line_MHz": 116}, "Bi3": {"Vzz_1e21_V_per_m2": 46.7, "asymmetry": 0.27, "Vzz_axis": "at right angles to c", "isotope": "209Bi", "quadrupole_coupling_size_MHz": 476, "highest_NQR_line_MHz": 78.9}}}, "ground_state": {"method": "r²SCAN+rVV10", "program": "dft", "energy_above_hull_meV_per_atom": 64, "magnetic_order": "none"}, "notes_on_the_results": {"notes": ["By Löwdin's projections, Bi1's p orbital along the axis of Vzz holds 1.41 electrons, and the two across it 1.11 each on average; Bi2's p orbital along the axis of Vzz holds 1.41 electrons, and the two across it 1.11 each on average; Bi3's p orbital along the axis of Vzz holds 1.00 electrons, and the two across it 1.34 each on average. These counts move charge from anions to cations, so they compare only between sites with like neighbours, and to about 0.03 electron. In our tests such counts followed large changes of a gradient, but not always those of about 10%.", "At Ba, Ag1, Ag2 and Sn, a coarser mesh of k-points may change the gradient by up to a quarter, or by 0.04 × 10²¹ V/m² where it is small."]}, "run_times": {"this_property": ["r²SCAN+rVV10 single point with electric field gradients, 2 runs (10 atoms, 800 eV cutoff): 76 s (576 k-points) and 86 s (1,210 k-points) on 16 vCPUs (AMD EPYC).", "r²SCAN+rVV10 single point (10 atoms, 294 k-points): 68 s on 4 vCPUs (AMD EPYC).", "Together these used 48 vCPU-minutes."]}}